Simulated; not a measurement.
{"formula": "LaCrUO6", "space_group": "P-31c", "property": "orbital make-up of the electronic states", "method": {"name": "r²SCAN+U (U = 1 eV on Cr and 1 eV on uranium), with Löwdin's projections of the states", "program": "dft", "known_error": "We haven't tested it with a U on an f shell, and without a U another choice of orbitals often changes a share by 10 to 60% of itself, and typically moves a centre by 0.1 eV, or by 0.3 for an early metal's d and 0.7 for a metal's p."}, "notes": ["The DFT code projects the states on free atoms' orbitals, made orthogonal by Löwdin's method, and our own script averages over energy, so counts and shares are approximate.", "A shell's centre is the mean energy of the middle 80% of its filled states, over all its element's atoms, and its marks are the means around their 10% and 90% points. Its count includes its share of the bonds, so a formally empty shell has one too.", "What a shell has below the lowest energy that is counted, as in the 2s bands of N, O and F, is left out, so its count can be short.", "Energies are from the valence-band top, and states are counted down to −12 eV. A shell may have gaps between its marks, so its centre is a mean and needn't be a level. Weight in a distant band can pull a mark far out, and the centre too.", "The U lowers the filled states of the shell that it acts on and raises the empty ones, so these figures depend on its size.", "In reality the 5f states of U are much changed by spin–orbit coupling and by correlation, which are left out, so their figures are only a rough guide.", "The shares of the highest filled and the lowest empty state are means over any states that are degenerate with them. Those within 0.3 eV can differ, since a flatter band nearby can outweigh that state.", "The rest of the states lies in shells that aren't named, such as most elements' outer s, or in no orbital, as between the atoms. Most metals' empty p shells aren't projected on, so their neighbours' counts and shares take in part of that weight.", "The d shells of La and U are wide enough to take in part of the neighbours' states, so their weight in the filled states can be too high.", "The f shell of La is empty in the free atom, so its count is mixed in from other states, and its weight in the filled states depends much on the projection.", "The remaining notes are on the crystal's structure and ground state.", "In our tests on oxides, the gap in r²SCAN with a U missed measured ones by 0.5 eV on average, and was about as often too wide as too narrow.", "With spin–orbit coupling a gap in r²SCAN+U is usually too narrow, so it needn't be nearer the real one than the gap without.", "r²SCAN+U can choose the wrong magnetic order, or give one to a crystal that really has none."], "caution": "The crystal's structure or ground state is in some doubt; see the notes after the results.", "values": {"filled_shells": {"La 5d": {"electrons_per_atom": 1.0, "centre_eV": -3.46, "lower_mark_eV": -4.8, "upper_mark_eV": -1.3}, "La 4f": {"electrons_per_atom": 0.2, "centre_eV": -2.47, "lower_mark_eV": -4.1, "upper_mark_eV": -0.8}, "Cr 3d": {"electrons_per_atom": 4.1, "centre_eV": -2.11, "lower_mark_eV": -4.5, "upper_mark_eV": -0.2}, "U 6d": {"electrons_per_atom": 1.7, "centre_eV": -4.19, "lower_mark_eV": -5.0, "upper_mark_eV": -2.4}, "U 5f": {"electrons_per_atom": 2.4, "centre_eV": -2.56, "lower_mark_eV": -4.0, "upper_mark_eV": -1.1}, "O 2p": {"electrons_per_atom": 4.7, "centre_eV": -2.99, "lower_mark_eV": -4.6, "upper_mark_eV": -1.3}}, "shares_within_0.3_eV_of_the_valence_band_top_percent": {"Cr 3d": 52, "O 2p": 37, "U 5f": 4, "La 5d": 2, "U 6d": 1, "La 4f": 1, "the rest": 3}, "shares_within_0.3_eV_of_the_conduction_band_bottom_percent": {"U 5f": 97, "O 2p": 1}, "shares_of_the_highest_filled_state_percent": {"Cr 3d": 47, "O 2p": 42, "La 5d": 3, "U 5f": 2, "La 4f": 1, "the rest": 4}, "shares_of_the_lowest_empty_state_percent": {"U 5f": 99, "La 5d": 1}}, "structure": {"cell": {"a": 5.368, "c": 10.394}, "sites": [["La", "2b", 0, 0, 0], ["Cr", "2c", "1/3", "2/3", 0.25], ["U", "2d", "2/3", "1/3", 0.25], ["O", "12i", 0.0121, 0.3681, 0.144]], "relaxed_in": "r²SCAN+U (U = 1 eV on Cr and 1 eV on uranium)", "starting_structure": "a calculated one from the Alexandria database"}, "ground_state": {"method": "r²SCAN+U", "program": "dft", "energy_above_hull_meV_per_atom": 29, "magnetic_order": "antiferromagnetic", "kind_of_order_is_decided_in_this_method": false}, "notes_on_the_results": {"notes": ["The remaining notes are on the crystal's structure and ground state.", "The magnetic order is undecided, since the lowest states are too close to rank with confidence.", "The gap depends on the order: in r²SCAN+U and on the same k-points, another state, with a net moment of 3.0 μB per formula unit, has a gap that is 0.22 eV narrower."]}, "run_times": {"this_property": ["r²SCAN+U single point with density of states (18 atoms, 108 k-points, 864-point k-mesh for the density of states, spin-polarised): 2.1 min on 16 vCPUs (Intel Xeon)."]}}